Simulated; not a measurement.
{"formula": "K2AmCl8", "space_group": "C2/m", "property": "refractive index and optical absorption", "method": {"name": "r²SCAN+rVV10 by independent particles, moved to HSE06's gap, without excitons, local fields, phonons or spin–orbit coupling", "program": "dft", "known_error": "We have no test on magnets, and in our tests on 54 other crystals with direct gaps over 1.2 eV, it missed the refractive index measured below the gap by 3% on average."}, "notes": ["Spin–orbit coupling, which is left out, splits a partly filled f shell, and may change the gap and this spectrum markedly.", "The onsets share the error of HSE06's gap. We have no test on such magnets, and in our tests on four magnetic dioxides of actinides HSE06 missed the measured gap by 0.3 eV on average.", "Coordinates of k are in the reciprocal axes of the conventional cell.", "The remaining notes are on the crystal's structure and ground state.", "Nearly all the compounds of Am from which the hull is built are copies of like elements' compounds, so a missing competing phase is likelier than usual.", "A partly filled 5f shell has several states in r²SCAN, and a calculation can end in one that is up to 0.1 eV per atom above the lowest, with another gap and another ranking of the magnetic orders. In our tests against measurement, r²SCAN bound trivalent americium too weakly, by about 0.8 eV for each Am atom, and tetravalent by 0.4. So it can make americium divalent where it really isn't.", "r²SCAN puts the filled 5f levels of americium too high and the empty ones too low, so the real gap may be much wider than r²SCAN's, as it was by 1.5 to 2 eV in our tests of three dioxides.", "r²SCAN+rVV10 can choose the wrong magnetic order, or give one to a crystal that really has none."], "caution": "The crystal's structure or ground state is in some doubt; see the notes after the results.", "structure": {"cell": {"a": 10.674, "b": 8.844, "c": 7.969, "beta": 113.09}, "sites": [["K", "4i", 0.2489, 0, 0.6185], ["Am", "2a", 0, 0, 0], ["Cl", "4i", 0.2412, 0, 0.998], ["Cl", "4i", 0.4254, 0, 0.3706], ["Cl", "8j", 0.0818, 0.1936, 0.2701]], "relaxed_in": "r²SCAN+rVV10", "starting_structure": "a guess, made by putting other elements into another crystal's structure, with its cell estimated from like compounds, by learned potentials and a fit to DFT's volumes"}, "values": {"refractive_index_at_long_wavelengths": 1.8, "electronic_permittivity": 3.25, "refractive_index_at_589_nm": 1.95, "refractive_index_at_589_nm_by_polarisation": {"along b": 1.84, "at 9° from a": 1.83, "nearly perpendicular to the ab plane": 2.18}, "birefringence_at_long_wavelengths": 0.273, "birefringence_at_589_nm": 0.354, "abbe_number": null, "onset_of_direct_absorption_at_1_per_μm_eV": 1.9, "onset_above_band_gap_eV": 0.09, "onset_of_direct_absorption_at_10_per_μm_eV": 4.11, "direct_absorption_at_589_nm_per_μm": 4.2, "efficiency_of_an_ideal_solar_cell_0.5_μm_thick_by_direct_absorption_percent": 22.5}, "ground_state": {"method": "r²SCAN+rVV10", "program": "dft", "energy_above_hull_meV_per_atom": 72, "magnetic_order": "ferromagnetic", "kind_of_order_is_decided_in_this_method": false}, "notes_on_the_results": {"notes": ["Every transition is moved up by 1.04 eV, which makes the least direct gap 1.84 eV, as in HSE06. The band gap in HSE06 is 1.81 eV, and without phonons nothing is absorbed between the two.", "The transition across r²SCAN+rVV10's least direct gap, at the zone-boundary point k = (0.5, 0.5, 0), is forbidden or nearly so: its Kane energy 2|p|²/m is under 0.01 eV. No transition at that point up to 3.0 eV higher has a mean Kane energy of 1 eV.", "The polarisations' onsets lie close together: their spread, from where one reaches 1 per μm to where all do, is 0.06 eV.", "Up to 9 eV, the mean ε₂, smoothed by 0.1 eV, has peaks of 0.88 at 2.6 eV, 2.8 at 4.7 eV, 2.0 at 6.9 eV and 2.2 at 8.8 eV.", "Light of 589 nm lies above the direct gap, so the index there is the real part of a complex one, which we haven't tested and which can change fast with the wavelength. The mean index doesn't rise from 656 nm to 486, where it is 2.01 and 1.98, so it has no Abbe number.", "Sunlight (AM1.5G) offers 19.3 mA/cm² above the band gap of 1.81 eV, of which a film 500 nm thick on a mirror, with no reflection at its front, absorbs 16.2. With only the radiative loss of a perfect absorber with that gap, a film's efficiency would be 22.5%. That is as uncertain as the absorption near the edge.", "The shift exceeds the gap that it corrects, so the strength of the absorption near the edge is uncertain. Where that absorption is strong, the index is uncertain too, even at long wavelengths. In a magnet one shift for all transitions is crude, and those within an ion's own shell, which colour many such crystals, are missing. Local fields, which are strong in a molecule or a molecular ion, would lower the index most along its bonds, and can halve the birefringence. With Am, spin–orbit coupling could lower the edge by anything from almost nothing to about 1.2 eV, and no value from this spectrum is corrected for that. If p, d or f levels of Am form a band edge, spin–orbit coupling mixes them, which can brighten a weak or forbidden transition, though not one that parity forbids. r²SCAN+rVV10 misplaces the f levels of Am, so the transitions from or to them are unreliable.", "The remaining notes are on the crystal's structure and ground state.", "The ground state's moments on americium are the spins alone, without the orbital moments that spin–orbit coupling brings. The real moments on americium, and their order, may be quite different, or they may vanish.", "The magnetic order is undecided, since the lowest states are too close to rank with confidence."]}, "run_times": {"this_property": ["HSE06 single point with band energies, 2 runs (11 atoms, 3×3×3 k-mesh, bands at 6 k-points, spin-polarised): 3.8 to 9.0 min each on 16 vCPUs (Intel Xeon).", "PBEsol+U single point, 2 runs (11 atoms, 9 k-points, spin-polarised): 12 to 19 s each on 4 vCPUs.", "PBEsol+U search for the lowest filling of the orbitals (11 atoms, 9 k-points, spin-polarised, light settings): 3.4 min on 4 vCPUs (Intel Xeon).", "r²SCAN+rVV10 single point with independent-particle optics, 2 runs (11 atoms, 144 k-points, spin-polarised): 94 s (1 k-point for the optics, 31 empty bands) and 24 min (73 empty bands, k·p interpolation between the k-points) on 16 vCPUs (Intel Xeon).", "Together these used 10 vCPU-hours."]}}